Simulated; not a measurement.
{"formula": "LaCo5Si3", "space_group": "Cmcm", "property": "Bader charges", "method": {"name": "r²SCAN, with Bader's analysis of the density", "program": "our DFT code", "known_error": "In our tests on over 100 crystals, our DFT code's and VASP's mean charges of an element differed by 0.01 e in the median, and by about 0.3 e at most, in perchlorates, where our DFT code's match a calculation with all the electrons."}, "notes": ["Sites are numbered by element in the order of the structure's list, and are given only where an element's atoms differ by 0.05 e or more.", "A Bader charge is not an oxidation state: in a salt it's usually smaller, and in an alloy it also counts how the atoms share the space.", "Our own script averages the atoms' charges, and gives any maximum of the density on a bond between two like atoms of a non-metal or metalloid to those atoms.", "Electrons between the atoms, as in an electride, count as an atom's unless the density has a maximum there.", "The remaining notes are on the crystal's structure and ground state.", "r²SCAN puts the magnetic metals Cr, Fe and Co too low in energy beside many of their compounds, so one that has been made can seem unstable, most of all where that element is among its competing phases.", "r²SCAN can give a metal moments that are too large, or that the real one lacks, and can choose the wrong order."], "caution": "The crystal's structure or ground state is in some doubt; see the notes after the results.", "structure": {"cell": {"a": 3.83, "b": 11.834, "c": 11.156}, "sites": [["La", "4c", 0, 0.1802, 0.25], ["Co", "4a", 0, 0, 0], ["Co", "8f", 0, 0.1882, 0.5603], ["Co", "8f", 0, 0.4562, 0.1469], ["Si", "4c", 0, 0.8974, 0.25], ["Si", "8f", 0, 0.375, 0.5367]], "relaxed_in": "r²SCAN", "starting_structure": "a calculated one from the Alexandria database"}, "values": {"mean_charges_e": {"La": 1.58, "Co": -0.32, "Si": 0.01}, "charges_of_unlike_sites_e": {"Co1": 0.03, "Co2": -0.45, "Co3": -0.37, "Si1": -0.04, "Si2": 0.04}, "mean_basin_volumes_Å3": {"La": 20.5, "Co": 12.8, "Si": 13.9}}, "ground_state": {"method": "r²SCAN", "program": "our DFT code", "energy_above_hull_meV_per_atom": 20, "magnetic_order": "antiferromagnetic"}, "notes_on_the_results": {"notes": ["The remaining notes are on the crystal's structure and ground state.", "In its magnetic order, a distortion strains the crystal by up to 0.9% and shifts atoms by up to 0.01 Å, which is averaged out in the structure that is given."]}, "run_times": {"this_property": ["Our DFT code, r²SCAN single point with Bader charges (36 atoms, 240 k-points, spin-polarised): 3.9 min on 16 vCPUs (AMD EPYC)."]}}